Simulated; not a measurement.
{"formula": "Cu2Nb8O21", "space_group": "C2/m", "property": "relaxed structure and formation energy", "method": {"name": "r²SCAN", "program": "dft", "known_error": "On oxides and halides in our tests, it missed measured formation enthalpies by 0.07 eV per atom and volumes by 1% on average. Its competing phases and elements may have used one too. Put on one zero, their energies agreed within 0.13 meV per atom in nine of ten, but about one magnetic run in fifty ended in another state."}, "notes": ["A learned potential took the relaxation's first steps, and DFT finished it. No distortion of lower symmetry was looked for, except any that an order of spins or orbitals brings, so the crystal may be unstable against one.", "The hull is built from a list of measured and predicted phases of these elements, in the same method. Most of those were relaxed by a learned potential and then loosely by DFT, which in a few left the potential's cell as it was.", "In our tests the cohesive energies of 22 transition metals missed by 0.4 eV per atom on average, and a compound carries its elements' errors in proportion.", "A label such as Nb1 counts that element's sites, in the structure's order.", "The formation energy is relative to fcc Cu, bcc Nb and O₂ molecules.", "Our list of phases has no other structure of this formula, so none was compared.", "r²SCAN binds monovalent Cu in oxides too weakly against divalent Cu and the metal, by about 0.1 eV for each Cu atom in our test against measurement. So it makes Cu₂O unstable against CuO and Cu, though the real one is stable.", "r²SCAN puts Cu's and Ag's filled d levels too high, so such a compound's gap is typically 0.8 to 1.5 eV too narrow, and can close."], "structure": {"cell": {"a": 10.575, "b": 6.433, "c": 10.192, "beta": 100.25}, "sites": [["Cu", "4g", 0, 0.2497, 0], ["Nb", "4i", 0.0015, 0, 0.6857], ["Nb", "4i", 0.2445, 0, 0.9353], ["Nb", "4i", 0.3008, 0, 0.2725], ["Nb", "4i", 0.3797, 0, 0.666], ["O", "2c", 0, 0, 0.5], ["O", "4i", 0.0508, 0, 0.8899], ["O", "4i", 0.2028, 0, 0.7248], ["O", "4i", 0.3368, 0, 0.4898], ["O", "4i", 0.4119, 0, 0.8909], ["O", "8j", 0.046, 0.3144, 0.688], ["O", "8j", 0.1579, 0.1838, 0.3129], ["O", "8j", 0.2297, 0.3197, 0.8927]], "relaxed_in": "r²SCAN", "before_relaxation": {"source": "a measured one from the Crystallography Open Database", "space_group": "C2/m", "cell": {"a": 10.533, "b": 6.431, "c": 10.173, "beta": 100.21}, "sites": [["Cu", "4g", 0, 0.2498, 0], ["Nb", "4i", 0.0019, 0, 0.6855], ["Nb", "4i", 0.2439, 0, 0.9348], ["Nb", "4i", 0.3006, 0, 0.2722], ["Nb", "4i", 0.3797, 0, 0.6662], ["O", "2c", 0, 0, 0.5], ["O", "4i", 0.0512, 0, 0.8878], ["O", "4i", 0.2023, 0, 0.7237], ["O", "4i", 0.3365, 0, 0.4904], ["O", "4i", 0.41, 0, 0.8886], ["O", "8j", 0.0468, 0.3139, 0.6872], ["O", "8j", 0.1583, 0.1839, 0.3131], ["O", "8j", 0.2298, 0.3199, 0.8934]]}}, "values": {"formation_energy_eV_per_atom": -2.647, "energy_above_hull_meV_per_atom": 12, "cohesive_energy_eV_per_atom": 6.48, "band_gap_eV": 1.04, "gap_is_direct": false, "least_direct_gap_eV": 1.06, "density_g_per_cm3": 5.87, "volume_Å3_per_atom": 11.0, "magnetic_order": "none", "dimensions_of_bonding": 3, "is_polar": false, "nearest_neighbours_Å": {"Nb–O": 1.77, "Cu–O": 2.08}, "neighbours": {"Cu": "8 O (4 at 2.08, 2 at 2.87 and 2 at 2.91 Å) [4 more O at 3.33 to 3.35 Å]", "Nb1, Nb2 and Nb3": "7 O at 1.89 to 2.18 Å", "Nb4": "7 O (1 at 1.77 and 6 at 2.06 to 2.26 Å) [NbO₇ pentagonal bipyramid]", "O1": "2 Nb at 1.89 Å (180° apart)", "O2": "2 Nb at 2.02 and 2.05 Å and 2 Cu at 2.08 Å", "O3": "3 Nb (1 at 2.06, 1 at 2.09 and 1 at 2.11 Å)", "O4": "2 Nb at 1.77 and 2.18 Å (175° apart)", "O5": "2 Nb at 1.90 and 2.26 Å and 2 Cu at 2.08 Å", "O6 and O7": "3 Nb at 1.99 to 2.10 Å", "O8": "3 Nb (1 at 2.02, 1 at 2.08 and 1 at 2.10 Å) and 2 Cu at 2.87 and 2.91 Å"}, "shortest_distances_of_other_pairs_Å": {"Cu–Nb": 3.11, "Cu–Cu": 3.21, "Nb–Nb": 3.28}, "lowest_mixture_of_other_formulas": [{"formula": "Nb2O5", "space_group": "C2/c", "share_of_atoms": 0.903, "formation_energy_eV_per_atom": -2.889, "structure_is_from": "the Materials Project"}, {"formula": "CuO", "space_group": "C2/c", "share_of_atoms": 0.065, "formation_energy_eV_per_atom": -0.771, "structure_is_from": "the Materials Project"}, {"formula": "Cu", "share_of_atoms": 0.032}], "energy_above_that_mixture_meV_per_atom": 12}, "measured": ["Measured at 223 K: a = 10.533 Å, b = 6.431 Å, c = 10.173 Å and β = 100.21° (Choi et al., ACS Nano, 2013; COD 4507439). The relaxed volume is 0.6% larger. In the measured cell, the relaxed fractional coordinates put every atom within 0.03 Å of its measured place.", "Measured: band gap 1.65 eV (powder, UV-vis diffuse reflectance).", "Measured: volume 10.94 Å³/atom (223 K, diffraction)."], "notes_on_the_results": {"notes": ["Through its 8 O, Cu shares faces with 4 Nb, edges with 4 Cu, and corners with 8 Nb. Through their 7 O, Nb1 and Nb4 each share edges with 4 Nb, and corners with 2 Cu and 4 Nb. Through its 7 O, Nb2 shares faces with 4 Cu, edges with 5 Nb, and corners with 2 Nb. Through its 7 O, Nb3 shares edges with 3 Nb, and corners with 4 Cu and 7 Nb.", "The relaxed crystal is itself among the listed phases, one from the Materials Project, and the Materials Project or the COD lists a sample in its space group.", "No lower state came from starting with parallel or opposed spins.", "The band gap is indirect, from the zone-boundary point k = (1, 0, 0) to a point near k = (0.96, 0.27, −0.49). The least direct gap lies at a point near k = (1, 0.24, −0.5). Here k is in the reciprocal axes of the conventional cell."]}, "run_times": {"relaxation_and_ground_state": ["The learned potential PET-MAD, first guess at the structure, which DFT may not use (31 atoms): 16 s on 4 vCPUs (Intel Xeon).", "r²SCAN single point, 4 runs (31 atoms): from 11 s (30 k-points, spin-polarised) to 12 s (108 k-points) on 16 vCPUs (AMD EPYC), summing to 46 s.", "r²SCAN single point (31 atoms, 18 k-points, light settings): 8 s on 4 vCPUs (AMD EPYC).", "r²SCAN relaxation (31 atoms, 30 k-points, 6 steps): 11 s on 16 vCPUs (AMD EPYC).", "r²SCAN single point with band energies, 3 runs (31 atoms, 30 k-points): from 10 s (bands at 30 k-points) to 15 s (bands at 78 k-points) on 16 vCPUs (AMD EPYC), summing to 39 s.", "Together these used 27 vCPU-minutes."]}}